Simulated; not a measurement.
{"formula": "Ti2Mn2C3", "space_group": "C2/m", "property": "orbital make-up of the electronic states", "method": {"name": "r²SCAN, with Löwdin's projections of the states", "program": "our DFT code", "known_error": "In our tests on 61 crystals, our DFT code and VASP agreed within 0.05 eV on a centre and 1 point on a share nine times in ten, but another choice of orbitals often changes a share by 10 to 60% of itself, and typically moves a centre by 0.1 eV, or by 0.3 for an early metal's d and 0.7 for a metal's p."}, "notes": ["Our DFT code projects the states on free atoms' orbitals, made orthogonal by Löwdin's method, and our own script averages over energy, so counts and shares are approximate.", "A shell's centre is the mean energy of the middle 80% of its filled states, over all its element's atoms, and its marks are the means around their 10% and 90% points. Its count includes its share of the bonds, so a formally empty shell has one too.", "Energies are from the Fermi level, and states are counted down to −12 eV, or −17 for Ti 3d and C 2p. A shell may have gaps between its marks, so its centre is a mean and needn't be a level. Weight in a distant band can pull a mark far out, and the centre too.", "Densities of states are of both spins, and are converged to about 5%, except beside narrow peaks and in dips. Those at the Fermi level are averaged over about 0.1 eV, so beside a steep edge they take in its tail.", "The rest of the states lies in shells that aren't named, such as most elements' outer s, or in no orbital, as between the atoms. Most metals' empty p shells aren't projected on, so their neighbours' counts and shares take in part of that weight.", "The remaining notes are on the crystal's structure and ground state.", "r²SCAN can give a metal moments that are too large, or that the real one lacks, and can choose the wrong order."], "caution": "The crystal's structure or ground state is in some doubt; see the notes after the results.", "values": {"filled_shells": {"Ti 3d": {"electrons_per_atom": 2.8, "centre_eV": -3.34, "lower_mark_eV": null, "upper_mark_eV": -1.0}, "Mn 3d": {"electrons_per_atom": 5.6, "centre_eV": -3.19, "lower_mark_eV": -5.7, "upper_mark_eV": -1.1}, "C 2p": {"electrons_per_atom": 3.4, "centre_eV": -4.13, "lower_mark_eV": -6.1, "upper_mark_eV": -1.7}}, "states_at_the_fermi_level_per_eV_per_atom": 0.075, "mean_states_per_eV_per_atom_in_ranges_from_the_fermi_level": {"−1.5 to 0 eV": 0.36, "−0.3 to 0 eV": 0.073, "0 to 0.3 eV": 0.4, "0 to 1.5 eV": 0.58}, "shares_at_the_fermi_level_percent": {"Mn 3d": 44, "Ti 3d": 41, "C 2p": 11, "the rest": 5}, "states_at_the_fermi_level_per_eV_per_atom_of_its_element": {"Ti 3d": 0.11, "Mn 3d": 0.11, "C 2p": 0.019}}, "structure": {"cell": {"a": 10.034, "b": 3.005, "c": 5.054, "beta": 103.86}, "sites": [["Ti", "4i", 0.3787, 0, 0.1326], ["Mn", "4i", 0.1377, 0, 0.3551], ["C", "2a", 0, 0, 0], ["C", "4i", 0.2476, 0, 0.7423]], "relaxed_in": "r²SCAN", "starting_structure": "a calculated one from the Alexandria database"}, "ground_state": {"method": "r²SCAN", "program": "our DFT code", "energy_above_hull_meV_per_atom": 54, "magnetic_order": "antiferromagnetic"}, "notes_on_the_results": {"notes": ["Part of Ti 3d lies far down, among the s bands, which pull its lower mark down to −8.5 eV, so that isn't given as a value.", "Within 1.5 eV of the Fermi level the density of states, per eV and atom and averaged over about 0.1 eV, is highest (0.72) at the lower end of that range. Within 1.5 eV of the Fermi level it is lowest (0.057) at −0.05 eV.", "The remaining notes are on the crystal's structure and ground state.", "In its magnetic order, a distortion strains the crystal by up to 0.6% and shifts atoms by up to 0.04 Å, which is averaged out in the structure that is given."]}, "run_times": {"this_property": ["Our DFT code, r²SCAN single point with density of states (14 atoms, 294 k-points, 2,352-point k-mesh for the density of states, spin-polarised): 3.2 min on 16 vCPUs (AMD EPYC)."]}}